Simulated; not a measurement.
{"formula": "K2Cu2PuSe4", "space_group": "C2/m", "property": "Bader charges", "method": {"name": "r²SCAN+rVV10, with Bader's analysis of the density", "program": "our DFT code", "known_error": "In our tests on over 100 crystals, our DFT code's and VASP's mean charges of an element differed by 0.01 e in the median, and by about 0.3 e at most, in perchlorates, where our DFT code's match a calculation with all the electrons."}, "notes": ["Sites are numbered by element in the order of the structure's list, and are given only where an element's atoms differ by 0.05 e or more.", "A Bader charge is not an oxidation state: in a salt it's usually smaller, and in an alloy it also counts how the atoms share the space.", "Our own script averages the atoms' charges, and gives any maximum of the density on a bond between two like atoms of a non-metal or metalloid to those atoms.", "The values leave out spin–orbit coupling.", "The remaining notes are on the crystal's structure and ground state.", "A partly filled 5f shell has several states in r²SCAN, and a calculation can end in one that is up to 0.1 eV per atom above the lowest, with another gap and another ranking of the magnetic orders.", "r²SCAN puts the filled 5f levels of plutonium too high and the empty ones too low, so the real gap may be much wider than r²SCAN's.", "r²SCAN+rVV10 can choose the wrong magnetic order, or give one to a crystal that really has none."], "caution": "The crystal's structure or ground state is in some doubt; see the notes after the results.", "values": {"mean_charges_e": {"K": 0.8, "Cu": 0.37, "Pu": 1.76, "Se": -1.03}, "charges_of_unlike_sites_e": {"Se1": -0.97, "Se2": -1.09}, "mean_basin_volumes_Å3": {"K": 21.0, "Cu": 14.1, "Pu": 19.7, "Se": 32.5}}, "structure": {"cell": {"a": 14.804, "b": 4.072, "c": 7.762, "beta": 109.85}, "sites": [["K", "4i", 0.1347, 0, 0.5623], ["Cu", "4i", 0.3174, 0, 0.0131], ["Pu", "2a", 0, 0, 0], ["Se", "4i", 0.2013, 0, 0.181], ["Se", "4i", 0.479, 0, 0.2391]], "relaxed_in": "r²SCAN+rVV10", "starting_structure": "a calculated one from the Alexandria database"}, "ground_state": {"method": "r²SCAN+rVV10", "program": "our DFT code", "energy_above_hull_meV_per_atom": 0, "magnetic_order": "antiferromagnetic"}, "notes_on_the_results": {"notes": ["The remaining notes are on the crystal's structure and ground state.", "The ground state's moments on plutonium are the spins alone, without the orbital moments that spin–orbit coupling brings. The real moments on plutonium, and their order, may be quite different, or they may vanish.", "The ground state's band edges weren't searched for again with spin–orbit coupling, so its gap with that may be too wide."]}, "run_times": {"this_property": ["Our DFT code, r²SCAN+rVV10 single point with Bader charges (18 atoms, 216 k-points, spin-polarised): 12 min on 16 vCPUs (Intel Xeon)."]}}